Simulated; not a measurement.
{"formula": "Cs2NiVS4", "space_group": "C2/c", "property": "orbital make-up of the electronic states", "method": {"name": "r²SCAN+rVV10, with Löwdin's projections of the states", "program": "our DFT code", "known_error": "In our tests on 61 crystals, our DFT code and VASP agreed within 0.05 eV on a centre and 1 point on a share nine times in ten, but another choice of orbitals often changes a share by 10 to 60% of itself, and typically moves a centre by 0.1 eV, or by 0.3 for an early metal's d and 0.7 for a metal's p."}, "notes": ["Our DFT code projects the states on free atoms' orbitals, made orthogonal by Löwdin's method, and our own script averages over energy, so counts and shares are approximate.", "A shell's centre is the mean energy of the middle 80% of its filled states, over all its element's atoms, and its marks are the means around their 10% and 90% points. Its count includes its share of the bonds, so a formally empty shell has one too.", "Energies are from the valence-band top, and states are counted down to −12 eV, or −17 for Cs 5p, V 3d and S 3p. A shell may have gaps between its marks, so its centre is a mean and needn't be a level. Weight in a distant band can pull a mark far out, and the centre too.", "The shares of the highest filled and the lowest empty state are means over any states that are degenerate with them. Those within 0.3 eV can differ, since a flatter band nearby can outweigh that state.", "The rest of the states lies in shells that aren't named, such as most elements' outer s, or in no orbital, as between the atoms. Most metals' empty p shells aren't projected on, so their neighbours' counts and shares take in part of that weight.", "The empty d shell of Cs isn't projected on, so the other atoms' shares take in part of that weight.", "These states are calculated without spin–orbit coupling, which would split Cs 5p.", "The remaining notes are on the crystal's structure and ground state.", "r²SCAN's large moments can open a gap in a chalcogenide or pnictide of Fe, Co or Ni that is really a metal, as FeSe is, though a real gap may also be over twice as wide.", "r²SCAN+rVV10 can choose the wrong magnetic order, or give one to a crystal that really has none."], "structure": {"cell": {"a": 13.649, "b": 5.372, "c": 13.752, "beta": 117.78}, "sites": [["Cs", "8f", 0.164, 0.2413, 0.0816], ["Ni", "4e", 0, 0.0043, 0.25], ["V", "4e", 0, 0.4955, 0.25], ["S", "8f", 0.0767, 0.2597, 0.6788], ["S", "8f", 0.1227, 0.2597, 0.3748]], "relaxed_in": "r²SCAN+rVV10", "starting_structure": "a calculated one from the Alexandria database"}, "values": {"filled_shells": {"Cs 5p": {"electrons_per_atom": 6.0, "centre_eV": -8.53, "lower_mark_eV": -8.9, "upper_mark_eV": -8.2}, "Ni 3d": {"electrons_per_atom": 8.6, "centre_eV": -2.06, "lower_mark_eV": -4.1, "upper_mark_eV": -0.4}, "V 3d": {"electrons_per_atom": 3.8, "centre_eV": -2.91, "lower_mark_eV": null, "upper_mark_eV": -0.9}, "S 3p": {"electrons_per_atom": 4.8, "centre_eV": -3.06, "lower_mark_eV": -4.5, "upper_mark_eV": -1.0}}, "shares_within_0.3_eV_of_the_valence_band_top_percent": {"Ni 3d": 47, "S 3p": 43, "V 3d": 7, "the rest": 4}, "shares_within_0.3_eV_of_the_conduction_band_bottom_percent": {"Ni 3d": 56, "S 3p": 30, "V 3d": 9, "the rest": 4}, "shares_of_the_highest_filled_state_percent": {"S 3p": 46, "Ni 3d": 42, "V 3d": 8, "the rest": 4}, "shares_of_the_lowest_empty_state_percent": {"Ni 3d": 58, "S 3p": 28, "V 3d": 9, "the rest": 6}}, "ground_state": {"method": "r²SCAN+rVV10", "program": "our DFT code", "energy_above_hull_meV_per_atom": 0, "magnetic_order": "antiferromagnetic"}, "notes_on_the_results": {"notes": ["Part of V 3d lies far down, among the s bands, which pull its lower mark down to −6.4 eV, so that isn't given as a value.", "The highest energy at which Cs 5p holds most of the states is −8.24 eV, and the next band begins 2.95 eV above that.", "The remaining notes are on the crystal's structure and ground state.", "The crystal's relaxation began in space group Fddd with 16 atoms in the primitive cell, and didn't keep that symmetry."]}, "run_times": {"this_property": ["Our DFT code, r²SCAN+rVV10 single point with density of states (32 atoms, 45 k-points, 240-point k-mesh for the density of states, spin-polarised): 3.5 min on 16 vCPUs (AMD EPYC)."]}}